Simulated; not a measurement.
{"series": "A free film of ZrO2 with faces that come from the fluorite cube's {110}, 8 layers of cations thick, at its crystal's own lattice, with 1 × (O added as a peroxide) on each face of the cell", "what_changes": "the phase and its face", "about": "These values are gathered from the members' own records, and the series may have further members that aren't given here. A pair of members is compared in the methods that have both. The methods disagree on it if two put it in opposite orders, each by more than any stated margin, and it's otherwise too close to tell if one is within that margin. Signs are counted likewise. A percentage is null where the mean size is within the margin. Agreement between methods doesn't show that they're right.", "quantities": [{"quantity": "the mean surface energy of its two faces, against free O2 at 0 K, in J/m²", "methods_and_checks": ["Single points, in VASP unless another code is named, on r²SCAN+rVV10 structures that the learned potential PET-MAD searched, at 0 K with static nuclei. One-shot HSE06 is HSE06's energy and levels on r²SCAN+rVV10's orbitals, without self-consistency. It hasn't been checked against measurements. A search with twice the effort, from another seed, found a lower form, by over 0.02 J/m², in 3 of 34 films with an ending or moved ions that keep their phase. The largest gain was 0.09 J/m², or 8% of their mean surface energy. The records give the forms so found, but a film with no such start may have missed as much."], "members": [{"member": "monoclinic (P2₁/c), (-101)", "r²SCAN+rVV10": 1.732, "r²SCAN": 1.54, "PBEsol": 1.379, "LDA": 1.499, "one-shot HSE06": 1.465, "HSE06": 1.458}, {"member": "monoclinic (P2₁/c), (011)", "r²SCAN+rVV10": 1.806, "r²SCAN": 1.629, "PBEsol": 1.49, "LDA": 1.605, "one-shot HSE06": 1.589, "HSE06": 1.585}, {"member": "monoclinic (P2₁/c), (110)", "r²SCAN+rVV10": 1.747, "r²SCAN": 1.577, "PBEsol": 1.418, "LDA": 1.484, "one-shot HSE06": 1.536, "HSE06": 1.53}, {"member": "polar orthorhombic (Pca2₁), (011)", "note": "It has left its phase, as it was cut. The bare film that its change counts from is only metastable, 0.37 J/m² over one that has left the phase, in r²SCAN+rVV10."}, {"member": "polar orthorhombic (Pca2₁), (101)", "note": "A film that we count as having left this phase is 0.27 J/m² lower in r²SCAN+rVV10. Its faces have over 11 μC/cm² of uncancelled charge. Any faces with which it leaves its phase are passed over, so its faces needn't be those that it has at other thicknesses. The bare film that its change counts from is only metastable, 0.24 J/m² over one that has left the phase, in r²SCAN+rVV10."}, {"member": "polar orthorhombic (Pca2₁), (110)", "r²SCAN+rVV10": 1.849, "r²SCAN": 1.666, "PBEsol": 1.479, "LDA": 1.527, "one-shot HSE06": 1.601, "HSE06": 1.593}, {"member": "tetragonal (P4₂/nmc), (100)", "note": "A film that we count as having left this phase is 0.22 J/m² lower in r²SCAN+rVV10. Any faces with which it leaves its phase are passed over, so its faces needn't be those that it has at other thicknesses.", "r²SCAN+rVV10": 1.833, "r²SCAN": 1.645, "PBEsol": 1.456, "LDA": 1.554, "one-shot HSE06": 1.602, "HSE06": 1.595}, {"member": "tetragonal (P4₂/nmc), (112)", "note": "The bare film that its change counts from is only metastable, 0.11 J/m² over one that has left the phase, in r²SCAN+rVV10.", "r²SCAN+rVV10": 1.693, "r²SCAN": 1.496, "PBEsol": 1.344, "LDA": 1.466, "one-shot HSE06": 1.439, "HSE06": 1.435}], "agreement": {"margin": 0.02, "all methods": {"on_each_member's_sign": {"agree": 6, "disagree": 0}, "on_each_pair's_order": {"agree": 10, "disagree": 3, "too_close_to_tell": 2}}, "r²SCAN against r²SCAN+rVV10": {"on_each_member's_sign": {"agree": 6, "disagree": 0}, "on_each_pair's_order": {"agree": 12, "disagree": 0, "too_close_to_tell": 3}, "mean_difference": -0.185, "mean_absolute_difference_as_percent_of_the_mean_size": 10.4, "mean_absolute_difference_in_changes_between_members_as_percent_of_their_mean_size": 16.2}, "PBEsol against r²SCAN+rVV10": {"on_each_member's_sign": {"agree": 6, "disagree": 0}, "on_each_pair's_order": {"agree": 11, "disagree": 1, "too_close_to_tell": 3}, "mean_difference": -0.349, "mean_absolute_difference_as_percent_of_the_mean_size": 19.6, "mean_absolute_difference_in_changes_between_members_as_percent_of_their_mean_size": 37.8}, "LDA against r²SCAN+rVV10": {"on_each_member's_sign": {"agree": 6, "disagree": 0}, "on_each_pair's_order": {"agree": 10, "disagree": 2, "too_close_to_tell": 3}, "mean_difference": -0.254, "mean_absolute_difference_as_percent_of_the_mean_size": 14.3, "mean_absolute_difference_in_changes_between_members_as_percent_of_their_mean_size": 69.3}, "one-shot HSE06 against r²SCAN+rVV10": {"on_each_member's_sign": {"agree": 6, "disagree": 0}, "on_each_pair's_order": {"agree": 11, "disagree": 0, "too_close_to_tell": 4}, "mean_difference": -0.238, "mean_absolute_difference_as_percent_of_the_mean_size": 13.4, "mean_absolute_difference_in_changes_between_members_as_percent_of_their_mean_size": 35.7}, "HSE06 against r²SCAN+rVV10": {"on_each_member's_sign": {"agree": 6, "disagree": 0}, "on_each_pair's_order": {"agree": 11, "disagree": 0, "too_close_to_tell": 4}, "mean_difference": -0.244, "mean_absolute_difference_as_percent_of_the_mean_size": 13.7, "mean_absolute_difference_in_changes_between_members_as_percent_of_their_mean_size": 36.3}}}, {"quantity": "the film's energy over the compound's usual crystal, against free O2 at 0 K, in meV per cation", "methods_and_checks": ["Single points, in VASP unless another code is named, on r²SCAN+rVV10 structures that the learned potential PET-MAD searched, at 0 K with static nuclei. One-shot HSE06 is HSE06's energy and levels on r²SCAN+rVV10's orbitals, without self-consistency. It hasn't been checked against measurements. A search with twice the effort, from another seed, found a lower form, by over 0.02 J/m², in 3 of 34 films with an ending or moved ions that keep their phase. The largest gain was 0.09 J/m², or 8% of their mean surface energy. The records give the forms so found, but a film with no such start may have missed as much."], "members": [{"member": "monoclinic (P2₁/c), (-101)", "r²SCAN+rVV10": 478.2, "r²SCAN": 425.1, "PBEsol": 380.7, "LDA": 413.8, "one-shot HSE06": 404.3, "HSE06": 402.4}, {"member": "monoclinic (P2₁/c), (011)", "r²SCAN+rVV10": 534.5, "r²SCAN": 482.2, "PBEsol": 440.9, "LDA": 474.9, "one-shot HSE06": 470.3, "HSE06": 469.0}, {"member": "monoclinic (P2₁/c), (110)", "r²SCAN+rVV10": 525.2, "r²SCAN": 474.2, "PBEsol": 426.3, "LDA": 446.3, "one-shot HSE06": 461.7, "HSE06": 459.9}, {"member": "polar orthorhombic (Pca2₁), (011)", "note": "It has left its phase, as it was cut. The bare film that its change counts from is only metastable, 0.37 J/m² over one that has left the phase, in r²SCAN+rVV10.", "r²SCAN+rVV10": 507.4, "r²SCAN": 457.0, "PBEsol": 407.3, "LDA": 430.0, "one-shot HSE06": 443.5, "HSE06": 441.2}, {"member": "polar orthorhombic (Pca2₁), (101)", "note": "A film that we count as having left this phase is 0.27 J/m² lower in r²SCAN+rVV10. Its faces have over 11 μC/cm² of uncancelled charge. Any faces with which it leaves its phase are passed over, so its faces needn't be those that it has at other thicknesses. The bare film that its change counts from is only metastable, 0.24 J/m² over one that has left the phase, in r²SCAN+rVV10.", "r²SCAN+rVV10": 647.1, "r²SCAN": 597.5, "PBEsol": 561.0, "LDA": 598.3, "one-shot HSE06": 588.0, "HSE06": 586.6}, {"member": "polar orthorhombic (Pca2₁), (110)", "r²SCAN+rVV10": 570.8, "r²SCAN": 533.2, "PBEsol": 481.1, "LDA": 482.9, "one-shot HSE06": 526.6, "HSE06": 524.5}, {"member": "tetragonal (P4₂/nmc), (100)", "note": "A film that we count as having left this phase is 0.22 J/m² lower in r²SCAN+rVV10. Any faces with which it leaves its phase are passed over, so its faces needn't be those that it has at other thicknesses.", "r²SCAN+rVV10": 595.8, "r²SCAN": 559.9, "PBEsol": 503.6, "LDA": 508.3, "one-shot HSE06": 564.2, "HSE06": 561.0}, {"member": "tetragonal (P4₂/nmc), (112)", "note": "The bare film that its change counts from is only metastable, 0.11 J/m² over one that has left the phase, in r²SCAN+rVV10.", "r²SCAN+rVV10": 549.3, "r²SCAN": 511.3, "PBEsol": 466.5, "LDA": 477.9, "one-shot HSE06": 511.9, "HSE06": 509.5}], "agreement": {"margin": 3.0, "all methods": {"on_each_member's_sign": {"agree": 8, "disagree": 0}, "on_each_pair's_order": {"agree": 27, "disagree": 0, "too_close_to_tell": 1}}, "r²SCAN against r²SCAN+rVV10": {"on_each_member's_sign": {"agree": 8, "disagree": 0}, "on_each_pair's_order": {"agree": 28, "disagree": 0}, "mean_difference": -46.0, "mean_absolute_difference_as_percent_of_the_mean_size": 8.3, "mean_absolute_difference_in_changes_between_members_as_percent_of_their_mean_size": 13.2}, "PBEsol against r²SCAN+rVV10": {"on_each_member's_sign": {"agree": 8, "disagree": 0}, "on_each_pair's_order": {"agree": 28, "disagree": 0}, "mean_difference": -92.6, "mean_absolute_difference_as_percent_of_the_mean_size": 16.8, "mean_absolute_difference_in_changes_between_members_as_percent_of_their_mean_size": 11.8}, "LDA against r²SCAN+rVV10": {"on_each_member's_sign": {"agree": 8, "disagree": 0}, "on_each_pair's_order": {"agree": 27, "disagree": 0, "too_close_to_tell": 1}, "mean_difference": -72.0, "mean_absolute_difference_as_percent_of_the_mean_size": 13.1, "mean_absolute_difference_in_changes_between_members_as_percent_of_their_mean_size": 26.1}, "one-shot HSE06 against r²SCAN+rVV10": {"on_each_member's_sign": {"agree": 8, "disagree": 0}, "on_each_pair's_order": {"agree": 28, "disagree": 0}, "mean_difference": -54.7, "mean_absolute_difference_as_percent_of_the_mean_size": 9.9, "mean_absolute_difference_in_changes_between_members_as_percent_of_their_mean_size": 27.8}, "HSE06 against r²SCAN+rVV10": {"on_each_member's_sign": {"agree": 8, "disagree": 0}, "on_each_pair's_order": {"agree": 28, "disagree": 0}, "mean_difference": -56.8, "mean_absolute_difference_as_percent_of_the_mean_size": 10.3, "mean_absolute_difference_in_changes_between_members_as_percent_of_their_mean_size": 27.1}}}, {"quantity": "the film's gap, in eV", "methods_and_checks": ["Single points, in VASP unless another code is named, on r²SCAN+rVV10 structures that the learned potential PET-MAD searched, at 0 K with static nuclei. One-shot HSE06 is HSE06's energy and levels on r²SCAN+rVV10's orbitals, without self-consistency. The crystals' ionisation energies in HSE06, one-shot or self-consistent, against 9 from photoemission on oxides and GaN: 7% off on average (our mark is 10%), and 3 are too large in size; the changes between them are 71% off (mark 50%), and 24 of 27 go the right way. This missed our marks. A search with twice the effort, from another seed, found a lower form, by over 0.02 J/m², in 3 of 34 films with an ending or moved ions that keep their phase. The largest gain was 0.09 J/m², or 8% of their mean surface energy. The records give the forms so found, but a film with no such start may have missed as much. One-shot gaps are wider than self-consistent ones by 10% in TiO2, 32% in CeO2, and within 5% of them in our other compounds that had both."], "members": [{"member": "monoclinic (P2₁/c), (-101)", "r²SCAN+rVV10": 3.18, "one-shot HSE06": 4.5, "HSE06": 4.34}, {"member": "monoclinic (P2₁/c), (011)", "r²SCAN+rVV10": 3.88, "one-shot HSE06": 5.16, "HSE06": 5.07}, {"member": "monoclinic (P2₁/c), (110)", "r²SCAN+rVV10": 3.8, "one-shot HSE06": 5.14, "HSE06": 5.03}, {"member": "polar orthorhombic (Pca2₁), (011)", "note": "It has left its phase, as it was cut. The bare film that its change counts from is only metastable, 0.37 J/m² over one that has left the phase, in r²SCAN+rVV10.", "r²SCAN+rVV10": 3.97, "one-shot HSE06": 5.35, "HSE06": 5.25}, {"member": "polar orthorhombic (Pca2₁), (101)", "note": "A film that we count as having left this phase is 0.27 J/m² lower in r²SCAN+rVV10. Its faces have over 11 μC/cm² of uncancelled charge. Any faces with which it leaves its phase are passed over, so its faces needn't be those that it has at other thicknesses. The bare film that its change counts from is only metastable, 0.24 J/m² over one that has left the phase, in r²SCAN+rVV10.", "r²SCAN+rVV10": 1.63, "one-shot HSE06": 2.99, "HSE06": 2.73}, {"member": "polar orthorhombic (Pca2₁), (110)", "r²SCAN+rVV10": 3.67, "one-shot HSE06": 4.99, "HSE06": 4.89}, {"member": "tetragonal (P4₂/nmc), (100)", "note": "A film that we count as having left this phase is 0.22 J/m² lower in r²SCAN+rVV10. Any faces with which it leaves its phase are passed over, so its faces needn't be those that it has at other thicknesses.", "r²SCAN+rVV10": 3.63, "one-shot HSE06": 4.94, "HSE06": 4.84}, {"member": "tetragonal (P4₂/nmc), (112)", "note": "The bare film that its change counts from is only metastable, 0.11 J/m² over one that has left the phase, in r²SCAN+rVV10.", "r²SCAN+rVV10": 3.78, "one-shot HSE06": 5.19, "HSE06": 5.09}], "agreement": {"margin": 0.05, "all methods": {"on_each_member's_sign": {"agree": 8, "disagree": 0}, "on_each_pair's_order": {"agree": 24, "disagree": 0, "too_close_to_tell": 4}}, "one-shot HSE06 against r²SCAN+rVV10": {"on_each_member's_sign": {"agree": 8, "disagree": 0}, "on_each_pair's_order": {"agree": 24, "disagree": 0, "too_close_to_tell": 4}, "mean_difference": 1.34, "mean_absolute_difference_as_percent_of_the_mean_size": 38.9, "mean_absolute_difference_in_changes_between_members_as_percent_of_their_mean_size": 6.8}, "HSE06 against r²SCAN+rVV10": {"on_each_member's_sign": {"agree": 8, "disagree": 0}, "on_each_pair's_order": {"agree": 24, "disagree": 0, "too_close_to_tell": 4}, "mean_difference": 1.21, "mean_absolute_difference_as_percent_of_the_mean_size": 35.2, "mean_absolute_difference_in_changes_between_members_as_percent_of_their_mean_size": 10.7}}}, {"quantity": "the crystal's ionisation energy through the film's faces, as their mean, in eV", "methods_and_checks": ["Single points, in VASP unless another code is named, on r²SCAN+rVV10 structures that the learned potential PET-MAD searched, at 0 K with static nuclei. One-shot HSE06 is HSE06's energy and levels on r²SCAN+rVV10's orbitals, without self-consistency. The crystals' ionisation energies in HSE06, one-shot or self-consistent, against 9 from photoemission on oxides and GaN: 7% off on average (our mark is 10%), and 3 are too large in size; the changes between them are 71% off (mark 50%), and 24 of 27 go the right way. This missed our marks. A search with twice the effort, from another seed, found a lower form, by over 0.02 J/m², in 3 of 34 films with an ending or moved ions that keep their phase. The largest gain was 0.09 J/m², or 8% of their mean surface energy. The records give the forms so found, but a film with no such start may have missed as much. One-shot gaps are wider than self-consistent ones by 10% in TiO2, 32% in CeO2, and within 5% of them in our other compounds that had both."], "members": [{"member": "monoclinic (P2₁/c), (-101)", "r²SCAN+rVV10": 7.63, "one-shot HSE06": 8.36, "HSE06": 8.39}, {"member": "monoclinic (P2₁/c), (011)", "r²SCAN+rVV10": 7.25, "one-shot HSE06": 7.98, "HSE06": 7.97}, {"member": "monoclinic (P2₁/c), (110)", "r²SCAN+rVV10": 6.57, "one-shot HSE06": 7.3, "HSE06": 7.25}, {"member": "polar orthorhombic (Pca2₁), (011)", "note": "It has left its phase, as it was cut. The bare film that its change counts from is only metastable, 0.37 J/m² over one that has left the phase, in r²SCAN+rVV10."}, {"member": "polar orthorhombic (Pca2₁), (101)", "note": "A film that we count as having left this phase is 0.27 J/m² lower in r²SCAN+rVV10. Its faces have over 11 μC/cm² of uncancelled charge. Any faces with which it leaves its phase are passed over, so its faces needn't be those that it has at other thicknesses. The bare film that its change counts from is only metastable, 0.24 J/m² over one that has left the phase, in r²SCAN+rVV10."}, {"member": "polar orthorhombic (Pca2₁), (110)", "r²SCAN+rVV10": 6.63, "one-shot HSE06": 7.38, "HSE06": 7.34}, {"member": "tetragonal (P4₂/nmc), (100)", "note": "A film that we count as having left this phase is 0.22 J/m² lower in r²SCAN+rVV10. Any faces with which it leaves its phase are passed over, so its faces needn't be those that it has at other thicknesses.", "r²SCAN+rVV10": 6.95, "one-shot HSE06": 7.67, "HSE06": 7.65}, {"member": "tetragonal (P4₂/nmc), (112)", "note": "The bare film that its change counts from is only metastable, 0.11 J/m² over one that has left the phase, in r²SCAN+rVV10.", "r²SCAN+rVV10": 7.46, "one-shot HSE06": 8.18, "HSE06": 8.17}], "agreement": {"margin": 0.05, "all methods": {"on_each_member's_sign": {"agree": 6, "disagree": 0}, "on_each_pair's_order": {"agree": 15, "disagree": 0}}, "one-shot HSE06 against r²SCAN+rVV10": {"on_each_member's_sign": {"agree": 6, "disagree": 0}, "on_each_pair's_order": {"agree": 15, "disagree": 0}, "mean_difference": 0.73, "mean_absolute_difference_as_percent_of_the_mean_size": 10.3, "mean_absolute_difference_in_changes_between_members_as_percent_of_their_mean_size": 2.2}, "HSE06 against r²SCAN+rVV10": {"on_each_member's_sign": {"agree": 6, "disagree": 0}, "on_each_pair's_order": {"agree": 15, "disagree": 0}, "mean_difference": 0.713, "mean_absolute_difference_as_percent_of_the_mean_size": 10.1, "mean_absolute_difference_in_changes_between_members_as_percent_of_their_mean_size": 5.7}}}, {"quantity": "the energy of the change from the bare film, against free O2 at 0 K, in eV for each (O added as a peroxide)", "methods_and_checks": ["Single points, in VASP unless another code is named, on r²SCAN+rVV10 structures that the learned potential PET-MAD searched, at 0 K with static nuclei. One-shot HSE06 is HSE06's energy and levels on r²SCAN+rVV10's orbitals, without self-consistency. It hasn't been checked against measurements. A search with twice the effort, from another seed, found a lower form, by over 0.02 J/m², in 3 of 34 films with an ending or moved ions that keep their phase. The largest gain was 0.09 J/m², or 8% of their mean surface energy. The records give the forms so found, but a film with no such start may have missed as much."], "members": [{"member": "monoclinic (P2₁/c), (-101)", "r²SCAN+rVV10": 0.173, "r²SCAN": 0.165, "PBEsol": 0.083, "LDA": -0.039, "one-shot HSE06": 0.215, "HSE06": 0.201}, {"member": "monoclinic (P2₁/c), (011)", "r²SCAN+rVV10": 0.011, "r²SCAN": 0.095, "PBEsol": -0.001, "LDA": -0.2, "one-shot HSE06": 0.244, "HSE06": 0.234}, {"member": "monoclinic (P2₁/c), (110)", "r²SCAN+rVV10": 0.085, "r²SCAN": 0.205, "PBEsol": 0.108, "LDA": -0.19, "one-shot HSE06": 0.392, "HSE06": 0.382}, {"member": "polar orthorhombic (Pca2₁), (011)", "note": "It has left its phase, as it was cut. The bare film that its change counts from is only metastable, 0.37 J/m² over one that has left the phase, in r²SCAN+rVV10.", "r²SCAN+rVV10": -0.793, "r²SCAN": -0.734, "PBEsol": -0.875, "LDA": -1.136, "one-shot HSE06": -0.652, "HSE06": -0.668}, {"member": "polar orthorhombic (Pca2₁), (101)", "note": "A film that we count as having left this phase is 0.27 J/m² lower in r²SCAN+rVV10. Its faces have over 11 μC/cm² of uncancelled charge. Any faces with which it leaves its phase are passed over, so its faces needn't be those that it has at other thicknesses. The bare film that its change counts from is only metastable, 0.24 J/m² over one that has left the phase, in r²SCAN+rVV10.", "r²SCAN+rVV10": -0.061, "r²SCAN": -0.02, "PBEsol": -0.059, "LDA": -0.216, "one-shot HSE06": 0.085, "HSE06": 0.077}, {"member": "polar orthorhombic (Pca2₁), (110)", "r²SCAN+rVV10": -0.085, "r²SCAN": 0.029, "PBEsol": -0.111, "LDA": -0.453, "one-shot HSE06": 0.161, "HSE06": 0.147}, {"member": "tetragonal (P4₂/nmc), (112)", "note": "The bare film that its change counts from is only metastable, 0.11 J/m² over one that has left the phase, in r²SCAN+rVV10.", "r²SCAN+rVV10": -0.498, "r²SCAN": -0.37, "PBEsol": -0.51, "LDA": -0.854, "one-shot HSE06": -0.216, "HSE06": -0.229}], "agreement": {"margin": 0.03, "all methods": {"on_each_member's_sign": {"agree": 2, "disagree": 5}, "on_each_pair's_order": {"agree": 15, "disagree": 3, "too_close_to_tell": 3}}, "r²SCAN against r²SCAN+rVV10": {"on_each_member's_sign": {"agree": 4, "disagree": 0, "too_close_to_tell": 3}, "on_each_pair's_order": {"agree": 19, "disagree": 1, "too_close_to_tell": 1}, "mean_difference": 0.0769, "mean_absolute_difference_as_percent_of_the_mean_size": 32.5, "mean_absolute_difference_in_changes_between_members_as_percent_of_their_mean_size": 14.9}, "PBEsol against r²SCAN+rVV10": {"on_each_member's_sign": {"agree": 6, "disagree": 0, "too_close_to_tell": 1}, "on_each_pair's_order": {"agree": 19, "disagree": 0, "too_close_to_tell": 2}, "mean_difference": -0.0281, "mean_absolute_difference_as_percent_of_the_mean_size": 14.5, "mean_absolute_difference_in_changes_between_members_as_percent_of_their_mean_size": 12.5}, "LDA against r²SCAN+rVV10": {"on_each_member's_sign": {"agree": 4, "disagree": 2, "too_close_to_tell": 1}, "on_each_pair's_order": {"agree": 17, "disagree": 0, "too_close_to_tell": 4}, "mean_difference": -0.274, "mean_absolute_difference_as_percent_of_the_mean_size": 112.5, "mean_absolute_difference_in_changes_between_members_as_percent_of_their_mean_size": 25.5}, "one-shot HSE06 against r²SCAN+rVV10": {"on_each_member's_sign": {"agree": 4, "disagree": 2, "too_close_to_tell": 1}, "on_each_pair's_order": {"agree": 18, "disagree": 1, "too_close_to_tell": 2}, "mean_difference": 0.2, "mean_absolute_difference_as_percent_of_the_mean_size": 81.9, "mean_absolute_difference_in_changes_between_members_as_percent_of_their_mean_size": 28.3}, "HSE06 against r²SCAN+rVV10": {"on_each_member's_sign": {"agree": 4, "disagree": 2, "too_close_to_tell": 1}, "on_each_pair's_order": {"agree": 18, "disagree": 2, "too_close_to_tell": 1}, "mean_difference": 0.187, "mean_absolute_difference_as_percent_of_the_mean_size": 76.9, "mean_absolute_difference_in_changes_between_members_as_percent_of_their_mean_size": 28.6}}}, {"quantity": "the mean surface stress, in N/m", "methods_and_checks": ["Single points, in VASP unless another code is named, on r²SCAN+rVV10 structures that the learned potential PET-MAD searched, at 0 K with static nuclei. One-shot HSE06 is HSE06's energy and levels on r²SCAN+rVV10's orbitals, without self-consistency. It hasn't been checked against measurements. A search with twice the effort, from another seed, found a lower form, by over 0.02 J/m², in 3 of 34 films with an ending or moved ions that keep their phase. The largest gain was 0.09 J/m², or 8% of their mean surface energy. The records give the forms so found, but a film with no such start may have missed as much."], "members": [{"member": "monoclinic (P2₁/c), (-101)", "r²SCAN+rVV10": 1.42}, {"member": "monoclinic (P2₁/c), (011)", "r²SCAN+rVV10": 1.81}, {"member": "monoclinic (P2₁/c), (110)", "r²SCAN+rVV10": 0.62}, {"member": "polar orthorhombic (Pca2₁), (011)", "note": "It has left its phase, as it was cut. The bare film that its change counts from is only metastable, 0.37 J/m² over one that has left the phase, in r²SCAN+rVV10."}, {"member": "polar orthorhombic (Pca2₁), (101)", "note": "A film that we count as having left this phase is 0.27 J/m² lower in r²SCAN+rVV10. Its faces have over 11 μC/cm² of uncancelled charge. Any faces with which it leaves its phase are passed over, so its faces needn't be those that it has at other thicknesses. The bare film that its change counts from is only metastable, 0.24 J/m² over one that has left the phase, in r²SCAN+rVV10."}, {"member": "polar orthorhombic (Pca2₁), (110)", "r²SCAN+rVV10": -0.72}, {"member": "tetragonal (P4₂/nmc), (100)", "note": "A film that we count as having left this phase is 0.22 J/m² lower in r²SCAN+rVV10. Any faces with which it leaves its phase are passed over, so its faces needn't be those that it has at other thicknesses.", "r²SCAN+rVV10": 2.19}, {"member": "tetragonal (P4₂/nmc), (112)", "note": "The bare film that its change counts from is only metastable, 0.11 J/m² over one that has left the phase, in r²SCAN+rVV10.", "r²SCAN+rVV10": 2.42}]}, {"quantity": "the vacuum's level beside the polarisation's negative face, over that beside its positive one, in eV", "methods_and_checks": ["Single points, in VASP unless another code is named, on r²SCAN+rVV10 structures that the learned potential PET-MAD searched, at 0 K with static nuclei. One-shot HSE06 is HSE06's energy and levels on r²SCAN+rVV10's orbitals, without self-consistency. It hasn't been checked against measurements. A search with twice the effort, from another seed, found a lower form, by over 0.02 J/m², in 3 of 34 films with an ending or moved ions that keep their phase. The largest gain was 0.09 J/m², or 8% of their mean surface energy. The records give the forms so found, but a film with no such start may have missed as much."], "members": [{"member": "polar orthorhombic (Pca2₁), (011)", "note": "It has left its phase, as it was cut. The bare film that its change counts from is only metastable, 0.37 J/m² over one that has left the phase, in r²SCAN+rVV10.", "r²SCAN+rVV10": 0.01, "r²SCAN": 0.01, "PBEsol": 0.01, "LDA": 0.01}, {"member": "polar orthorhombic (Pca2₁), (101)", "note": "A film that we count as having left this phase is 0.27 J/m² lower in r²SCAN+rVV10. Its faces have over 11 μC/cm² of uncancelled charge. Any faces with which it leaves its phase are passed over, so its faces needn't be those that it has at other thicknesses. The bare film that its change counts from is only metastable, 0.24 J/m² over one that has left the phase, in r²SCAN+rVV10.", "r²SCAN+rVV10": 2.87, "r²SCAN": 2.92, "PBEsol": 2.64, "LDA": 2.66}], "agreement": {"margin": 0.05, "all methods": {"on_each_member's_sign": {"agree": 1, "disagree": 0, "too_close_to_tell": 1}, "on_each_pair's_order": {"agree": 1, "disagree": 0}}, "r²SCAN against r²SCAN+rVV10": {"on_each_member's_sign": {"agree": 1, "disagree": 0, "too_close_to_tell": 1}, "on_each_pair's_order": {"agree": 1, "disagree": 0}, "mean_difference": 0.025, "mean_absolute_difference_as_percent_of_the_mean_size": 1.7, "mean_absolute_difference_in_changes_between_members_as_percent_of_their_mean_size": 1.7}, "PBEsol against r²SCAN+rVV10": {"on_each_member's_sign": {"agree": 1, "disagree": 0, "too_close_to_tell": 1}, "on_each_pair's_order": {"agree": 1, "disagree": 0}, "mean_difference": -0.115, "mean_absolute_difference_as_percent_of_the_mean_size": 8.0, "mean_absolute_difference_in_changes_between_members_as_percent_of_their_mean_size": 8.0}, "LDA against r²SCAN+rVV10": {"on_each_member's_sign": {"agree": 1, "disagree": 0, "too_close_to_tell": 1}, "on_each_pair's_order": {"agree": 1, "disagree": 0}, "mean_difference": -0.105, "mean_absolute_difference_as_percent_of_the_mean_size": 7.3, "mean_absolute_difference_in_changes_between_members_as_percent_of_their_mean_size": 7.3}}}, {"quantity": "the polar shift in the film's middle, as a percentage of the crystal's", "methods_and_checks": ["Single points, in VASP unless another code is named, on r²SCAN+rVV10 structures that the learned potential PET-MAD searched, at 0 K with static nuclei. One-shot HSE06 is HSE06's energy and levels on r²SCAN+rVV10's orbitals, without self-consistency. It hasn't been checked against measurements. A search with twice the effort, from another seed, found a lower form, by over 0.02 J/m², in 3 of 34 films with an ending or moved ions that keep their phase. The largest gain was 0.09 J/m², or 8% of their mean surface energy. The records give the forms so found, but a film with no such start may have missed as much."], "members": [{"member": "polar orthorhombic (Pca2₁), (011)", "note": "It has left its phase, as it was cut. The bare film that its change counts from is only metastable, 0.37 J/m² over one that has left the phase, in r²SCAN+rVV10."}, {"member": "polar orthorhombic (Pca2₁), (101)", "note": "A film that we count as having left this phase is 0.27 J/m² lower in r²SCAN+rVV10. Its faces have over 11 μC/cm² of uncancelled charge. Any faces with which it leaves its phase are passed over, so its faces needn't be those that it has at other thicknesses. The bare film that its change counts from is only metastable, 0.24 J/m² over one that has left the phase, in r²SCAN+rVV10.", "r²SCAN+rVV10": 46.0}, {"member": "polar orthorhombic (Pca2₁), (110)", "r²SCAN+rVV10": 84.0}]}]}